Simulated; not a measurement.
{"formula": "HgZn2In2I6", "space_group": "P-1", "property": "electric field gradients and quadrupole couplings", "method": {"name": "r²SCAN+rVV10", "program": "dft", "known_error": "These runs use's own PAW data, which differ from the ground state's."}, "notes": ["The gradients are for atoms at rest. Vzz is the tensor's principal value of largest size. A coupling is the size of eQVzz/h, for the isotope's tabulated quadrupole moment Q (Stone, IAEA, INDC(NDS)-0833, 2021). A site's number counts its element's sites in the structure's order.", "Spin–orbit coupling is left out, which can move the gradients at and beside Hg, In and I. In our tests it moved some heavy elements' by next to nothing, and Bi's in Bi₂Se₃ by over half.", "We haven't compared a gradient at Hg with measurement, so the known error doesn't cover it.", "The remaining notes are on the crystal's structure and ground state.", "The gap of a halide in r²SCAN+rVV10 is typically 25 to 35% too narrow, by our tests.", "With spin–orbit coupling a gap in r²SCAN+rVV10 is usually too narrow, so it needn't be nearer the real one than the gap without."], "structure": {"cell": {"a": 7.012, "b": 7.339, "c": 8.79, "alpha": 104.85, "beta": 92.51, "gamma": 110.58}, "sites": [["Hg", "1a", 0, 0, 0], ["Zn", "2i", 0.1788, 0.6851, 0.6608], ["In", "2i", 0.1652, 0.8375, 0.2433], ["I", "2i", 0.2325, 0.4539, 0.3853], ["I", "2i", 0.3039, 0.604, 0.9036], ["I", "2i", 0.3056, 0.0564, 0.6599]], "relaxed_in": "r²SCAN+rVV10", "starting_structure": "a calculated one from the Alexandria database"}, "values": {"sites": {"Hg": {"Vzz_1e21_V_per_m2": -11.4, "asymmetry": 0.58, "Vzz_axis": "towards a neighbouring In", "isotope": "201Hg", "quadrupole_coupling_size_MHz": 107, "highest_NQR_line_MHz": 56.3}, "Zn": {"Vzz_1e21_V_per_m2": -3.99, "asymmetry": 0.75, "isotope": "67Zn", "quadrupole_coupling_size_MHz": 11.8, "highest_NQR_line_MHz": 3.25}, "In": {"Vzz_1e21_V_per_m2": -5.2, "asymmetry": 0.74, "isotope": "115In", "quadrupole_coupling_size_MHz": 97.1, "highest_NQR_line_MHz": 15.4}, "I1": {"Vzz_1e21_V_per_m2": -23.5, "asymmetry": 0.18, "isotope": "127I", "quadrupole_coupling_size_MHz": 392, "highest_NQR_line_MHz": 117}, "I2": {"Vzz_1e21_V_per_m2": 34.8, "asymmetry": 0.04, "isotope": "127I", "quadrupole_coupling_size_MHz": 579, "highest_NQR_line_MHz": 174}, "I3": {"Vzz_1e21_V_per_m2": 30.7, "asymmetry": 0.29, "isotope": "127I", "quadrupole_coupling_size_MHz": 511, "highest_NQR_line_MHz": 151}}}, "ground_state": {"method": "r²SCAN+rVV10", "program": "dft", "energy_above_hull_meV_per_atom": 41, "magnetic_order": "none"}, "run_times": {"this_property": ["r²SCAN+rVV10 single point with electric field gradients (11 atoms, 120 k-points): 1.7 min on 4 vCPUs (Intel Xeon)."]}}